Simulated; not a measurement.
{"formula": "Cu2(PO4)(OH)", "space_group": "P2_1/c", "property": "a calculation that gave no result", "of": {"calculation": "magnetocrystalline anisotropy", "settings": {"functional": "r2SCAN", "self-consistent": false}}, "method": {"name": "magnetocrystalline anisotropy, for the crystal as relaxed in r²SCAN+U (U = 3 eV on Cu)", "program": "dft"}, "notes": ["The remaining notes are on the crystal's structure and ground state.", "In our tests on ten oxides and oxychlorides of divalent Cu, the gap in r²SCAN with a U missed measured ones by 0.4 eV on average, and was from 1.0 too narrow to 0.4 too wide.", "r²SCAN+U can choose the wrong magnetic order, or give one to a crystal that really has none."], "structure": {"cell": {"a": 5.887, "b": 8.387, "c": 9.98, "beta": 126.25}, "sites": [["Cu", "4e", 0.1493, 0.126, 0.1376], ["Cu", "4e", 0.2513, 0.0018, 0.5018], ["H", "4e", 0.4331, 0.2101, 0.4225], ["P", "4e", 0.2272, 0.7483, 0.2334], ["O", "4e", 0.0675, 0.6161, 0.6027], ["O", "4e", 0.1334, 0.5879, 0.1341], ["O", "4e", 0.1498, 0.7493, 0.8546], ["O", "4e", 0.3748, 0.1034, 0.376], ["O", "4e", 0.4546, 0.2291, 0.6721]], "relaxed_in": "r²SCAN+U (U = 3 eV on Cu)", "starting_structure": "a measured one from the Crystallography Open Database"}, "ground_state": {"method": "r²SCAN+U", "program": "dft", "energy_above_hull_meV_per_atom": 0, "magnetic_order": "antiferromagnetic"}, "notes_on_the_results": {"notes": ["The anisotropy is not settled, since second variation couldn't be solved, and self-consistent runs alone aren't made for an order of so low a symmetry. The finest k-mesh has 18 points, with a smearing of 0.05 eV."]}, "run_times": {"this_calculation": ["r²SCAN single point with force-theorem magnetic anisotropy, stopped by an error (72 atoms, 18 k-points, spin-polarised): 4.0 min on 16 vCPUs (AMD EPYC).", "r²SCAN single point (72 atoms, 18 k-points, spin-polarised): 88 s on 16 vCPUs (AMD EPYC).", "pymatgen, Ewald sums of magnetic dipoles: 1 s on 4 vCPUs (AMD EPYC).", "Together these used 88 vCPU-minutes."]}}